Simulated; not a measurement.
{"formula": "RbBe2(BO3)F2", "space_group": "R-3c", "property": "vacancy", "of": {"defect": "O vacancy", "charge": 0}, "method": {"name": "r²SCAN supercell, relaxed in a fixed cell", "program": "dft", "known_error": "In 25 pure metals the vacancy's energy was 0.3 eV from the measured one on average and up to 1.1 eV off, and O's in twelve oxides 0.8 eV and up to 1.9; no alloy or metallic compound was checked, and of magnetic compounds only two oxides, whose O vacancies were 0.3 and 0.9 eV too high."}, "notes": ["It is in a supercell of 126 atoms that repeats every 11.8 Å.", "In the compound the chemical potential of O is at most its element's, and wherever it is lower, the vacancy costs less by as much.", "Only the neutral defect was calculated, though in a crystal with a gap a charged one may cost less.", "The remaining notes are on the crystal's structure and ground state.", "The gap in r²SCAN is typically 20 to 30% too narrow, by our tests."], "values": {"formation_energy_with_its_atom_put_in_its_element_eV": 7.27, "the_same_with_no_atom_moved_eV": 7.54, "element_as": "O₂ molecules", "change_of_net_moment_muB": 0.0}, "structure": {"cell": {"a": 4.442, "c": 39.535}, "sites": [["Rb", "6b", 0, 0, 0], ["Be", "12c", 0, 0, 0.0976], ["B", "6a", 0, 0, 0.25], ["O", "18e", 0.3087, 0, 0.25], ["F", "12c", 0, 0, 0.1362]], "relaxed_in": "r²SCAN", "starting_structure": "a calculated one from the Open Quantum Materials Database"}, "ground_state": {"method": "r²SCAN", "program": "dft", "energy_above_hull_meV_per_atom": 0, "magnetic_order": "none"}, "notes_on_the_results": {"notes": ["Relaxing moves the nearest atoms: 1 B by 0.18 Å inwards; 2 Be by 0.09 Å inwards.", "The crystal's gap in r²SCAN is 6.74 eV, and the vacancy leaves 2.0 electrons in it, about 2.2 eV above the valence band.", "A learned potential (PET-OMat) gave DFT its first guess, and found no other low minimum by pushing the atoms around this vacancy."]}, "run_times": {"this_property": ["The learned potential PET-OMat, relaxations of a supercell with a vacancy (125 atoms, 1 defect position): 2.0 min on 16 vCPUs (Intel Xeon).", "r²SCAN relaxation in a fixed cell, 2 runs (4 k-points): 28 s (126 atoms, 5 steps) and 29 s (125 atoms, 6 steps) on 16 vCPUs (AMD EPYC).", "r²SCAN single point, 4 runs (125 atoms): from 18 s (4 k-points) to 50 s (12 k-points) on 16 vCPUs (AMD EPYC), summing to 2.3 min.", "r²SCAN single point, 2 runs (18 atoms): 12 s (28 k-points) and 27 s (84 k-points) on 4 vCPUs (Intel Xeon).", "Together these used 86 vCPU-minutes.", "Its runs, timed or not, include those on the perfect crystal, but not any shared ones behind its element's energy."]}}